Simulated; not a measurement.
{"formula": "Cu6MgS6", "space_group": "R-3m", "property": "band gap", "method": {"name": "HSE06, without phonons or spin–orbit coupling", "program": "dft", "known_error": "In our tests HSE06 closed several narrow gaps, of up to 0.3 eV, and an optical one of 0.75 eV. A zero can also be false where the real crystal has a lower symmetry."}, "notes": ["The calculation keeps the crystal's symmetry, so it could miss a gap that needs orbitals or charges to order, or atoms to pair."], "caution": "The crystal's structure or ground state is in some doubt; see the notes after the results.", "values": {"band_gap_eV": 0.0}, "structure": {"cell": {"a": 3.746, "c": 52.981}, "sites": [["Cu", "6c", 0, 0, 0.0856], ["Cu", "6c", 0, 0, 0.1998], ["Cu", "6c", 0, 0, 0.2874], ["Mg", "3a", 0, 0, 0], ["S", "6c", 0, 0, 0.2435], ["S", "6c", 0, 0, 0.3621], ["S", "6c", 0, 0, 0.4802]], "relaxed_in": "r²SCAN", "starting_structure": "a calculated one from the Materials Project"}, "ground_state": {"method": "r²SCAN", "program": "dft", "energy_above_hull_meV_per_atom": 31, "band_gap_eV": 0.0, "magnetic_order": "none"}, "notes_on_the_results": {"notes": ["The remaining notes are on the crystal's structure and ground state.", "The crystal's relaxation began in space group Cm with 13 atoms in the primitive cell, and ended within 0.03 Å of the higher symmetry of space group R-3m.", "Learned potentials relaxed some other structures of this formula and put them higher, and DFT didn't calculate them, so one may still be lower."]}, "run_times": {"this_property": ["HSE06 single point with band energies (13 atoms, 100 k-points, bands at 5 k-points): 98 s on 16 vCPUs (Intel Xeon 6975P-C).", "HSE06 single point (13 atoms, 100 k-points): 35 s on 16 vCPUs (AMD EPYC).", "Together these used 35 vCPU-minutes."]}}